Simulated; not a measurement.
{"series": "O between two crystals of Al3Ti(112)", "what_changes": "its amount", "about": "These values are gathered from the members' own records, and the series may have further members that aren't given here. A pair of members is compared in the methods that have both. The methods disagree on it if two put it in opposite orders, each by more than any stated margin, and it's otherwise too close to tell if one is within that margin. Signs are counted likewise. A percentage is null where the mean size is within the margin. Agreement between methods doesn't show that they're right.", "quantities": [{"quantity": "the specific resistance at 300 K, in fΩ m²", "methods_and_checks": ["Landauer transmission at zero bias between perfect leads, by plane-wave DFT, with every method on one structure. The value is 1/G − (1/G₁ + 1/G₂)/2, where G₁ and G₂ are the ballistic conductances of the two leads alone. A join with foreign atoms is in the lowest form that was found with the conductors' faces free to rearrange, and not as a process would leave it. Leads of one conductor are aligned or twinned, so their clean join has no ordinary grain boundary and little or no resistance, whereas two conductors' has its own. Its values can differ twofold between nearly tied forms, or between repeats. This method missed its lab check. On sharp joins of 27 pairs of elemental metals, the main method differed from the resistances measured in cold, mostly sputtered multilayers by a factor of 1.8 on average, with 16 too high, and several off by over threefold. A magnet counted by a quarter of the sum of its two spins' resistances. Without the 4 pairs that mix most in those samples the mean factor was 1.6. Where two pairs' measurements differ by over 75%, it ordered them rightly 83% of the time. Through a layer of h-BN it was many orders of magnitude under the one measurement, whose transferred sheet may not have been in clean contact. We found no usable measurement for a conducting liner, a residue or a compound's join."], "members": [{"member": "about 3 O atoms per nm²", "note": "It has 2.4 per nm². From the bottom up, the repeat's layers of atoms around the O are 9 Al + 3 Ti / 9 Al + 3 Ti + 2 O (over 0.7 Å) / 9 Al + 3 Ti / 9 Al + 3 Ti, with 2.4, 2.3 and 2.3 Å between their mean heights. The plane there that the fewest bonds between the leads' atoms cross has 85% as many as in the lower crystal, counting a bond as fading from 2.79 to 3.11 Å. Other forms, in r²SCAN: 1.09 (0.01 J/m² higher) and 1.06 (0.01 J/m² higher).", "r²SCAN": 1.09, "PBEsol": 1.09, "LAK": 1.08}, {"member": "about 7.5 O atoms per nm²", "note": "It has 7.3 per nm². From the bottom up, the repeat's layers of atoms around the O are 9 Al + 3 Ti / 9 Al + 3 Ti / 9 Al + 3 O + 3 Ti (over 1.5 Å) / 9 Al + 3 O + 3 Ti (over 1.5 Å) / 9 Al + 3 Ti / 9 Al + 3 Ti, with 2.3, 2.4, 2.5, 2.4 and 2.3 Å between their mean heights. The plane there that the fewest bonds between the leads' atoms cross has 46% as many as in the lower crystal, counting a bond as fading from 2.79 to 3.11 Å. r²SCAN's resistance is with spin, and with moments of up to 0.5 μB at or near the join. Without spin the same structure has 1.69 fΩ m² (6% less). PBEsol and LDA lost those moments, which may be an artefact of r²SCAN, so the value without spin is the one to compare across methods. In PBEsol and LDA: some or all of the moments that the run started with faded. The largest moment between the leads is 0.5 μB in r²SCAN, 0.0 μB in PBEsol and 0.0 μB in LDA. Other forms, in r²SCAN: 2.11 (0.03 J/m² higher) and 1.98 (0.03 J/m² higher).", "r²SCAN": 1.8, "PBEsol": 1.73, "LDA": 1.74}], "agreement": {"margin": 0.02, "all methods": {"on_each_member's_sign": {"agree": 2, "disagree": 0}, "on_each_pair's_order": {"agree": 1, "disagree": 0}}, "PBEsol against r²SCAN": {"on_each_member's_sign": {"agree": 2, "disagree": 0}, "on_each_pair's_order": {"agree": 1, "disagree": 0}, "mean_difference": -0.035, "mean_absolute_difference_as_percent_of_the_mean_size": 2.4, "mean_absolute_difference_in_changes_between_members_as_percent_of_their_mean_size": 9.9}}}, {"quantity": "the least work of separation that was found, with the foreign atoms free to take either face, in J/m²", "methods_and_checks": ["Plane-wave DFT, at 0 K, with the other methods as single points. A join with foreign atoms is in the lowest form that was found with the conductors' faces free to rearrange, and not as a process would leave it. Leads of one conductor are aligned or twinned, so their clean join has no ordinary grain boundary and little or no resistance, whereas two conductors' has its own. Its values can differ twofold between nearly tied forms, or between repeats. The work of separation is the least that was found for a cut at the join, with the foreign atoms free to take any place on either face, so a fast crack may need more. The leads' atoms only relax after each such move, though that can rebuild a face. None comes from or goes to the bulk on parting, so the faces keep any vacancies of the join. Works of adhesion missed our lab check, on 12 similar pairs, nearly all with Cu. Clean cells at 0 K differed from the measurements, most of which were made hot, by 99% of their size on average (10 too high)."], "members": [{"member": "about 3 O atoms per nm²", "note": "It has 2.4 per nm². From the bottom up, the repeat's layers of atoms around the O are 9 Al + 3 Ti / 9 Al + 3 Ti + 2 O (over 0.7 Å) / 9 Al + 3 Ti / 9 Al + 3 Ti, with 2.4, 2.3 and 2.3 Å between their mean heights. The plane there that the fewest bonds between the leads' atoms cross has 85% as many as in the lower crystal, counting a bond as fading from 2.79 to 3.11 Å.", "r²SCAN": 2.45, "PBEsol": 2.59, "RPBE": 1.99}, {"member": "about 7.5 O atoms per nm²", "note": "It has 7.3 per nm². From the bottom up, the repeat's layers of atoms around the O are 9 Al + 3 Ti / 9 Al + 3 Ti / 9 Al + 3 O + 3 Ti (over 1.5 Å) / 9 Al + 3 O + 3 Ti (over 1.5 Å) / 9 Al + 3 Ti / 9 Al + 3 Ti, with 2.3, 2.4, 2.5, 2.4 and 2.3 Å between their mean heights. The plane there that the fewest bonds between the leads' atoms cross has 46% as many as in the lower crystal, counting a bond as fading from 2.79 to 3.11 Å.", "r²SCAN": 1.67, "PBEsol": 1.78, "RPBE": 1.17}], "agreement": {"margin": 0.05, "all methods": {"on_each_member's_sign": {"agree": 2, "disagree": 0}, "on_each_pair's_order": {"agree": 1, "disagree": 0}}, "PBEsol against r²SCAN": {"on_each_member's_sign": {"agree": 2, "disagree": 0}, "on_each_pair's_order": {"agree": 1, "disagree": 0}, "mean_difference": 0.125, "mean_absolute_difference_as_percent_of_the_mean_size": 6.1, "mean_absolute_difference_in_changes_between_members_as_percent_of_their_mean_size": 3.8}, "RPBE against r²SCAN": {"on_each_member's_sign": {"agree": 2, "disagree": 0}, "on_each_pair's_order": {"agree": 1, "disagree": 0}, "mean_difference": -0.48, "mean_absolute_difference_as_percent_of_the_mean_size": 23.3, "mean_absolute_difference_in_changes_between_members_as_percent_of_their_mean_size": 5.1}}}]}